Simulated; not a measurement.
{"formula": "Sc2GeSe4", "space_group": "Fd-3m", "property": "point defect", "of": {"defect": "Zr on Sc's site"}, "method": {"name": "r²SCAN+rVV10 supercell at one k-point, searched from several starting structures in PBEsol, corrected for its size, and set against HSE06's band edges", "program": "VASP 6.6.1, with our DFT code for the band edges and the permittivity, and pydefect 0.10.1 for the correction"}, "notes": ["Charges from +1 to −1 were calculated, in a supercell of 56 atoms whose images lie 11.3 Å apart. There, at one mean-value k-point, away from Γ, VASP relaxed eleven defect structures with PBEsol, and then, with r²SCAN+rVV10, the best at each charge that the defect held. A relaxation stops, often at its first step in the second functional, once it is predicted to gain under 4 meV more in the first or 8 meV in the second, and that gain is counted. One that runs out of steps may have up to 50 meV left. The size correction (after Kumagai and Oba) uses a static permittivity of 21.", "Each charge's spin was chosen at a k-point that splits degenerate levels, and in PBEsol unless another came close there, so a higher one may be the true one. Only the nearest neighbours are listed, so longer bonds may be left out."], "caution": "Some of these results are doubtful; see the notes after them.", "structure": {"origin_choice": 2, "cell": {"a": 11.253}, "sites": [["Sc", "16c", 0, 0, 0], ["Ge", "8b", 0.375, 0.375, 0.375], ["Se", "32e", 0.2402, 0.2402, 0.2402]], "relaxed_in": "r²SCAN+rVV10", "starting_structure": "a calculated one from the Open Quantum Materials Database"}, "values": {"host_band_gap_eV": 1.25, "stable_charges": [1, -1], "further_charges_may_be_stable": true, "transition_levels": [{"charges": "+1/-1", "above_valence_band_eV": 1.0, "below_conduction_band_eV": 0.24}], "formation_energy_with_fermi_level_at_valence_band_top_eV": {"+1": 0.18, "0": 1.26, "-1": 2.19}, "formation_energy_with_fermi_level_in_mid_gap_eV": 0.81, "growth_for_these_energies": {"favours_the_defect": "most", "chemical_potentials_from_elements_at_0_K_eV": {"Zr": -3.74, "Sc": -4.21}, "in_equilibrium_with": ["the phases into which the crystal would decompose, in its place", "elemental Ge", "solid GeSe from Alexandria", "solid Sc₂Se₃ from the Materials Project", "solid ZrSe₂ from the Materials Project"]}, "unpaired_electrons": {"+1": 0, "-1": 2}}, "ground_state": {"method": "r²SCAN+rVV10", "program": "our DFT code", "energy_above_hull_meV_per_atom": 88, "magnetic_order": "none"}, "notes_on_the_results": {"notes": ["Aligned by the mean electrostatic potential, HSE06's valence-band top lies 0.05 eV below r²SCAN+rVV10's, and its conduction-band bottom 0.38 eV above r²SCAN+rVV10's, whose gap is 0.82 eV with the supercell's settings. Unless it is said below, a deep level stays put while those edges move, so its depth changes by that edge's shift.", "The level (+1/−1) takes more than one electron at once, but there the charge 0 lies 0.08 eV higher, so near that a negative U isn't shown. At a charge of −1 the electron has a wide orbital made of the band's own states, so that electron's energy is counted from the conduction-band bottom, and moves with it from r²SCAN to HSE06.", "At a charge of +1, it has 6 Se at 2.70 Å, where Sc had 6 Se at 2.71 Å. At a charge of −1, with two unpaired electrons and 36% of the atoms' spin on one Zr, it has 6 Se at 2.72 Å, where Sc had 6 Se at 2.71 Å.", "These energies put the crystal 88 meV per atom above its competing phases of other formulas, so it is taken as level with them, which narrows the chemical potentials' range or fixes them.", "The following capture's numbers are only for information, and aren't settled, since a carrier has a wide orbital, which so small a cell confines. At a charge of −1 the defect can capture a hole from the valence-band top, which frees 0.93 eV. The atoms then move, by 0.9 amu^½ Å in mass-weighted distance, and give 0.06 eV to phonons, so the emission peaks at 0.87 eV. Of that relaxation, 0.04 eV is the correction for the cell's size, mostly for the ions' polarisation beyond it. The motion and its forces are only those within the cell. They relax too little within the cell for the phonons' energy to be told from noise, but by a classical estimate the band is 0.13 eV wide at half its height at 300 K. As it came, that energy is 24 meV, for a Huang–Rhys factor of 2.6, which is only for information. The two states' parabolas cross 3.0 eV up, which is the classical barrier to capture without light. Any error in HSE06's gap passes into these energies. This capture is at the level (0/−1), 0.93 eV above the valence-band top and 0.32 eV below the conduction-band bottom. That isn't among the levels above, since the state at a charge of 0 misses being stable by 0.08 eV where it comes nearest. In that state, with one unpaired electron and 41% of the atoms' spin on one Zr, it has 6 Se at 2.71 Å, where Sc had 6 Se at 2.71 Å.", "Where Zr has a partly filled d or f shell, its levels are less sure, since r²SCAN misplaces such a shell. At a charge of −1 the extra electrons spread widely from each of the search's usual starting structures that settled in PBEsol, whose conduction band lies too low. So four distorted starting structures were relaxed again at a k-point where that band lies 0.17 eV higher. None gave a settled structure with those electrons localised in the gap. A DX centre isn't ruled out.", "No growth is in equilibrium with so unstable a crystal. Its own atoms' chemical potentials are on average 0.09 eV higher than those that are used, and one element's may be many times that, which would shift the formation energies, but not the levels.", "The remaining notes are on the crystal's structure and ground state.", "Another structure of this formula, one built by analogy in space group Pnma, lies 16 meV per atom below the crystal.", "At its size, the gap in r²SCAN+rVV10 is typically 20 to 40% too narrow, by our tests, and can be under half the real one."], "on_the_method": {"known_error": "Twenty donors' levels were 0.15 eV from measured ones on average, but the seven deeper than 0.1 eV were 0.4 off and the worst 1.4; formation energies were 0.5 eV off for Schottky and Frenkel pairs, nearly all in halides, and a like calculation of neutral oxygen vacancies was 0.8 eV off."}}, "run_times": {"this_property": ["Our DFT code, r²SCAN single point, 2 runs (14 atoms): 8 s (3×3×3 k-mesh) and 10 s (5×5×5 k-mesh) on 4 vCPUs (AMD EPYC).", "Our DFT code, r²SCAN single point with band energies, 3 runs (14 atoms, 4×4×4 k-mesh): from 12 s (bands at 15 k-points) to 16 s (bands at 33 k-points) on 4 vCPUs (AMD EPYC), summing to 42 s.", "Our DFT code, HSE06 single point with band energies (14 atoms, 4×4×4 k-mesh, bands at 2 k-points): 1.9 min on 16 vCPUs (AMD EPYC).", "Our DFT code, r²SCAN single point with band energies (14 atoms, 4×4×4 k-mesh, bands at 4 k-points): 9 s on 4 vCPUs (AMD EPYC).", "Our DFT code, r²SCAN DFPT Γ-point phonons, permittivity and Born charges with their ground state (14 atoms, 4×4×4 k-mesh, 6×6×6 k-mesh for the density and further k-points of its own for the field's response): 73 s on 16 vCPUs (AMD EPYC).", "pydefect, finite-size charge corrections, 13 runs: 2 to 4 s each on 4 vCPUs, summing to 35 s.", "Its runs, timed or not, include those on the perfect crystal, and any on an element, but not those behind its hull of competing phases."]}}